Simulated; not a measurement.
{"formula": "ScTi2Cu6", "space_group": "R-3m", "property": "altermagnetism and spin splitting", "method": {"name": "r²SCAN", "program": "dft", "known_error": "Its classing of a given order agreed with a second analysis for all 137 antiferromagnets in our tests, so it is as sure as the calculated order and structure."}, "notes": ["These values belong to the calculated collinear order, which may well not be the real one, and another order would have others.", "The remaining notes are on the crystal's structure and ground state.", "r²SCAN can give a metal moments that are too large, or that the real one lacks, and can choose the wrong order."], "structure": {"cell": {"a": 7.324, "c": 7.952}, "sites": [["Sc", "3a", 0, 0, 0], ["Ti", "6c", 0, 0, 0.3443], ["Cu", "18g", 0.3333, 0, 0.5]], "relaxed_in": "r²SCAN", "starting_structure": "a calculated one from the Alexandria database"}, "values": {"is_altermagnet": false, "largest_spin_moment_within_a_sphere_μB": 0.46}, "ground_state": {"method": "r²SCAN", "program": "dft", "energy_above_hull_meV_per_atom": 76, "magnetic_order": "antiferromagnetic"}, "notes_on_the_results": {"notes": ["In the calculated order, spins are parallel out to 2.48 Å, and opposed in all of the Ti–Ti pairs at 4.23 Å and in all at 4.99 Å. The real crystal's pattern can be another.", "It isn't an altermagnet, since a translation takes one spin's atoms to the other's, which makes the two spins' bands the same at every k-point. None of the orders that were searched is one."]}}